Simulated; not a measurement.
{"formula": "Ca2PbF8", "space_group": "C2/m", "property": "band gap", "method": {"name": "HSE06, without phonons or spin–orbit coupling, but for the values that name the coupling", "program": "dft"}, "notes": ["The change that spin–orbit coupling makes to the gap is from HSE06 made self-consistent with it."], "structure": {"cell": {"a": 9.858, "b": 7.436, "c": 4.537, "beta": 108.37}, "sites": [["Ca", "4i", 0.3464, 0, 0.6422], ["Pb", "2a", 0, 0, 0], ["F", "4i", 0.1272, 0, 0.7239], ["F", "4i", 0.4133, 0, 0.1946], ["F", "8j", 0.144, 0.1916, 0.2586]], "relaxed_in": "r²SCAN", "starting_structure": "a calculated one from the Alexandria database"}, "values": {"band_gap_eV": 4.78, "gap_type": "direct", "valence_top_at": "Γ", "conduction_bottom_at": "Γ", "least_direct_gap_eV": 4.78, "band_gap_with_spin_orbit_eV": 4.8, "least_direct_gap_with_spin_orbit_eV": 4.8}, "ground_state": {"method": "r²SCAN", "program": "dft", "energy_above_hull_meV_per_atom": 30, "band_gap_eV": 3.4, "band_gap_with_spin_orbit_eV": 3.42, "magnetic_order": "none"}, "notes_on_the_results": {"on_the_method": {"known_error": "In our tests on ten ionic halides to which it gave 4 to 6 eV, HSE06 was 1.1 to 2.6 eV narrower than the measured band gap."}}, "run_times": {"this_property": ["HSE06 single point with band energies (11 atoms, 36 k-points, bands at 4 k-points): 12 s on 16 vCPUs (Intel Xeon).", "HSE06 single point (11 atoms, 30 k-points): 4 s on 16 vCPUs (AMD EPYC).", "HSE06+SOC single point (11 atoms, 30 k-points): 28 s on 16 vCPUs (Intel Xeon).", "Together these used 12 vCPU-minutes."]}}